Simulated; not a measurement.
{"formula": "TaZn2", "space_group": "Fd-3m", "property": "relaxed structure and formation energy", "method": {"name": "r²SCAN", "program": "dft", "known_error": "On alloys and other crystals with few anions or none in our tests, it missed measured formation enthalpies by 0.05 eV per atom and volumes by 1.5% on average. Its competing phases and elements may have used any of our builds. Put on one zero, their energies agreed within 0.13 meV per atom in nine of ten, but about one magnetic run in fifty ended in another state."}, "notes": ["A learned potential took the relaxation's first steps, and DFT finished it. No distortion of lower symmetry was looked for, except any that an order of spins or orbitals brings, so the crystal may be unstable against one.", "The values with spin–orbit coupling rest on a further run, with no atom moved. All the others leave it out.", "The hull is built from a list of measured and predicted phases of these elements, in the same method. Most of those were relaxed by a learned potential and then loosely by DFT, which in a few left the potential's cell as it was.", "In our tests the cohesive energies of 22 transition metals missed by 0.4 eV per atom on average, and a compound carries its elements' errors in proportion.", "The states at the Fermi level are averaged over about 0.1 eV.", "The formation energy is relative to bcc Ta and hcp Zn."], "values": {"formation_energy_eV_per_atom": -0.158, "energy_above_hull_meV_per_atom": 0, "cohesive_energy_eV_per_atom": 3.79, "band_gap_eV": 0.0, "states_at_fermi_level_per_eV_per_atom": 0.38, "unenhanced_sommerfeld_coefficient_mJ_per_K2_per_mol_of_atoms": 0.89, "density_g_per_cm3": 11.87, "volume_Å3_per_atom": 14.53, "magnetic_order": "none", "formation_energy_with_spin_orbit_eV_per_atom": -0.158, "band_gap_with_spin_orbit_eV": 0.0, "states_at_fermi_level_with_spin_orbit_per_eV_per_atom": 0.4, "dimensions_of_bonding": 3, "is_polar": false, "nearest_neighbours_Å": {"Zn–Zn": 2.49, "Ta–Zn": 2.92}, "neighbours": {"Ta": "12 Zn at 2.92 Å and 4 Ta at 3.05 Å", "Zn": "6 Zn at 2.49 Å and 6 Ta at 2.92 Å [icosahedron]"}, "lowest_mixture_of_other_formulas": [{"formula": "TaZn3", "space_group": "Pm-3m", "share_of_atoms": 0.606, "formation_energy_eV_per_atom": -0.106, "structure_is_from": "the Materials Project"}, {"formula": "Ta6Zn7", "space_group": "R-3m", "share_of_atoms": 0.394, "formation_energy_eV_per_atom": -0.154, "structure_is_from": "the Materials Project"}], "energy_above_that_mixture_meV_per_atom": -33}, "structure": {"origin_choice": 2, "cell": {"a": 7.039}, "sites": [["Ta", "8a", 0.125, 0.125, 0.125], ["Zn", "16d", 0.5, 0.5, 0.5]], "relaxed_in": "r²SCAN", "before_relaxation": {"source": "a calculated one from the Open Quantum Materials Database", "space_group": "Fd-3m", "origin_choice": 2, "cell": {"a": 7.079}, "sites": [["Ta", "8a", 0.125, 0.125, 0.125], ["Zn", "16d", 0.5, 0.5, 0.5]]}}, "notes_on_the_results": {"notes": ["Another structure of this formula, one from the Materials Project in space group P6_3/mmc, lies 2 meV per atom below the crystal, which counts as a tie, and has nearly the same volume.", "The relaxed crystal is itself among the listed phases, one built by analogy.", "No lower state came from starting with parallel or opposed spins."]}, "run_times": {"relaxation_and_ground_state": ["The learned potential PET-MAD, first guess at the structure, which DFT may not use (6 atoms): 13 s on 4 vCPUs (AMD EPYC).", "r²SCAN single point, 12 runs: from 5 s (6 atoms, 7×7×7 k-mesh, light settings) to 22 s (12 atoms, 216 k-points, spin-polarised, light settings) on 4 vCPUs (Intel Xeon), summing to 2.2 min.", "r²SCAN relaxation (6 atoms, 432 k-points, 4 steps): 7 s on 4 vCPUs (Intel Xeon).", "r²SCAN single point with band energies (6 atoms, 8×8×8 k-mesh, bands at 96 k-points): 11 s on 4 vCPUs (Intel Xeon).", "r²SCAN single point with density of states (6 atoms, 6×6×6 k-mesh, 12×12×12 k-mesh for the density of states): 9 s on 4 vCPUs (Intel Xeon).", "r²SCAN+SOC single point with density of states (6 atoms, 6×6×6 k-mesh, 12×12×12 k-mesh for the density of states): 9 s on 16 vCPUs (Intel Xeon).", "Together these used 14 vCPU-minutes."]}}